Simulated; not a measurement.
{"formula": "KPaPuS4", "space_group": "Imma", "property": "relaxed structure and formation energy", "method": {"name": "r²SCAN+rVV10", "program": "dft", "known_error": "On compounds of Pa to Cm in our tests, with or without rVV10, it missed over 50 measured formation enthalpies by 0.07 to 0.08 eV per atom and 147 volumes by 2.2% on average."}, "notes": ["A learned potential took the relaxation's first steps, and DFT finished it. No distortion of lower symmetry was looked for, except any that an order of spins or orbitals brings, so the crystal may be unstable against one.", "The values with spin–orbit coupling rest on a further run, with no atom moved and the spins started along c. All the others leave it out. With Pa to Cm we haven't tested the coupling's effect on the formation energy against measurement, and it can differ much between functionals and between programs.", "The hull is built from a list of measured and predicted phases of these elements, in the same method. Most of those were relaxed by a learned potential and then loosely by DFT, which in a few left the potential's cell as it was.", "In our tests the cohesive energies of Th to Cm missed by up to 1 eV per atom.", "The density takes Pu's mass number as 244.", "A label such as S1 counts that element's sites, in the structure's order.", "Our list of phases has no other structure of this formula, so none was compared.", "Few compounds of Pa have been made, so a missing competing phase is likelier than usual.", "A partly filled 5f shell has several states in r²SCAN, and a calculation can end in one that is up to 0.1 eV per atom above the lowest, with another gap and another ranking of the magnetic orders.", "The moments on protactinium and plutonium are the spins alone, without the orbital moment, which opposes the spin and is usually as large or larger. The real moments on protactinium and plutonium, and their order, may be quite different, or they may vanish. With five 5f electrons plutonium's real moment is about 1 μB at most, and with six it is zero, so a larger spin here doesn't mean a larger real moment.", "Protactinium and plutonium have no stable isotopes, so this crystal is radioactive.", "r²SCAN+rVV10 can choose the wrong magnetic order, or give one to a crystal that really has none."], "caution": "Some of these results are doubtful; see the notes after them.", "values": {"formation_energy_eV_per_atom": -1.872, "energy_above_hull_meV_per_atom": 106, "cohesive_energy_eV_per_atom": 5.27, "band_gap_eV": 0.09, "gap_is_direct": false, "least_direct_gap_eV": 0.14, "density_g_per_cm3": 5.0, "volume_Å3_per_atom": 30.46, "magnetic_order": "ferromagnetic", "kind_of_order_is_decided_in_this_method": false, "net_moment_μB_per_formula_unit": 6.0, "formation_energy_with_spin_orbit_eV_per_atom": -1.855, "band_gap_with_spin_orbit_eV": 0.1, "dimensions_of_bonding": 3, "is_polar": false, "nearest_neighbours_Å": {"Pa–S": 2.72, "Pu–S": 2.81, "K–S": 2.97}, "neighbours": {"K": "4 S (2 at 2.97 and 2 at 2.98 Å) [KS₄ tetrahedron]", "Pa": "6 S (2 at 2.72 and 4 at 2.76 Å) [PaS₆ octahedron, angles 80 to 100°]", "Pu": "6 S (4 at 2.81 and 2 at 2.83 Å) [PuS₆ octahedron, angles 79 to 101°]", "S1": "2 Pa at 2.76 Å, 1 Pu at 2.83 Å and 1 K at 2.98 Å", "S2": "1 Pa at 2.72 Å, 2 Pu at 2.81 Å and 1 K at 2.97 Å"}, "lowest_mixture_of_other_formulas": [{"formula": "PaPu2S5", "space_group": "Pnma", "share_of_atoms": 0.571, "formation_energy_eV_per_atom": -2.109, "structure_is_by_analogy": true}, {"formula": "K2PaS3", "space_group": "C2/m", "share_of_atoms": 0.429, "formation_energy_eV_per_atom": -1.804, "structure_is_from": "Alexandria"}], "energy_above_that_mixture_meV_per_atom": 106}, "structure": {"cell": {"a": 8.415, "b": 8.519, "c": 11.899}, "sites": [["K", "4e", 0, 0.25, 0.6239], ["Pa", "4c", 0.25, 0.25, 0.25], ["Pu", "4a", 0, 0, 0], ["S", "8h", 0, 0.0407, 0.2362], ["S", "8i", 0.2147, 0.25, 0.0224]], "relaxed_in": "r²SCAN+rVV10", "before_relaxation": {"source": "a calculated one from the Alexandria database", "space_group": "Imma", "cell": {"a": 8.368, "b": 8.494, "c": 11.915}, "sites": [["K", "4e", 0, 0.25, 0.6233], ["Pa", "4c", 0.25, 0.25, 0.25], ["Pu", "4a", 0, 0, 0], ["S", "8h", 0, 0.0437, 0.2361], ["S", "8i", 0.2162, 0.25, 0.0266]]}}, "notes_on_the_results": {"notes": ["Through its 6 S, Pa shares edges with 2 Pa and 4 Pu. Through its 6 S, Pu shares edges with 4 Pa and 2 Pu. That count leaves out K.", "The formation energy is relative to bcc K, tetragonal Pa, distorted δ-Pu (not its usual form, antiferromagnetic in r²SCAN+rVV10, unlike the real metal) and orthorhombic S₈.", "The magnetic order is undecided, since the lowest states are too close to rank with confidence.", "The band gap is indirect, from Γ to the zone-boundary point k = (0, 0, 1). Both edges of the gap belong to the majority spin. The least direct gap within one spin lies at a point near k = (0, 0, 0.42). r²SCAN puts the filled 5f levels of protactinium and plutonium too high and the empty ones too low, so the real gap may be much wider than r²SCAN's. Here k is in the reciprocal axes of the conventional cell.", "Spin–orbit coupling changes the gap by at most a third, and on average narrows the direct gaps by under a third of the least one, so the bands are taken not to be inverted by it."]}, "run_times": {"relaxation_and_ground_state": ["The learned potential PET-OMat, first guess at the structure, which DFT may not use (14 atoms): 10 s on 4 vCPUs (AMD EPYC).", "r²SCAN+rVV10 single point (14 atoms, 3×3×3 k-mesh, spin-polarised): 5.2 min on 4 vCPUs (Intel Xeon).", "r²SCAN+rVV10 single point, 17 runs (spin-polarised): from 34 s (14 atoms, 96 k-points, light settings) to 13 min (28 atoms, 108 k-points) on 16 vCPUs (Intel Xeon), summing to 60 min.", "r²SCAN+rVV10 relaxation (14 atoms, 5×5×5 k-mesh, spin-polarised, 5 steps): 5.3 min on 16 vCPUs (Intel Xeon).", "r²SCAN+rVV10 single point with band energies, 3 runs (14 atoms, spin-polarised): from 53 s (4×4×4 k-mesh, bands at 11 k-points) to 4.1 min (6×6×6 k-mesh, bands at 95 k-points) on 16 vCPUs (Intel Xeon), summing to 7.7 min.", "r²SCAN+rVV10+SOC single point with band energies, 2 runs (14 atoms, 4×4×4 k-mesh): 12 min (bands at 11 k-points) and 23 min (with a search for the band edges over many further k-points) on 16 vCPUs (Intel Xeon).", "Together these used 29 vCPU-hours."]}}